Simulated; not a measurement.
{"formula": "As2Te3", "space_group": "C2/m", "property": "the elastic constants, and the bulk, shear and Young's moduli", "method": {"name": "small strains, starting from the crystal as relaxed in PBE", "program": "our DFT code", "run_in": "PBE", "as_run": ["Our DFT code strained the relaxed crystal, in PBE."], "by_quantity": ["bulk modulus: PBE, Hill's mean"], "in_general": "The cell is strained slightly along each independent direction, its atoms are relaxed, and the elastic constants are read from the stresses, in the ground state's own method and magnetic order. The moduli are Hill's means for a dense polycrystal at 0 K. They say how a perfect crystal gives at first, and nothing of when it yields or breaks. Our DFT code, VASP or ABINIT gives the forces and stresses, and our own scripts fit the constants to them. Outside our DFT code they also relax the atoms, and they correct VASP's stress for its cutoff.", "caveats": ["The moduli of chains, molecules or separate atoms can depend strongly on how dispersion forces are treated. In our tests on seven such crystals, rVV10 multiplied r²SCAN's bulk modulus by 1.0 to 2.1, most in a noble gas and least in those with hydrogen bonds."]}, "notes": ["Our DFT code strained the relaxed crystal, in PBE.", "The moduli of chains, molecules or separate atoms can depend strongly on how dispersion forces are treated. In our tests on seven such crystals, rVV10 multiplied r²SCAN's bulk modulus by 1.0 to 2.1, most in a noble gas and least in those with hydrogen bonds."], "caution": "Some of these results are doubtful; see the notes after them.", "structure": {"cell": {"a": 15.006, "b": 4.07, "c": 10.154, "beta": 95.67}, "sites": [["As", "4i", 0.1256, 0, 0.438], ["As", "4i", 0.2943, 0, 0.8593], ["Te", "4i", 0.1304, 0, 0.9694], ["Te", "4i", 0.2822, 0, 0.3353], ["Te", "4i", 0.4574, 0, 0.7128]], "relaxed_in": "PBE", "starting_structure": "a measured one from the Crystallography Open Database"}, "values": {"bulk_modulus_in_GPa": 14, "shear_modulus_in_GPa": 11, "Young's_modulus_in_GPa": 26}, "notes_on_the_results": {"notes": ["Elastic constants in GPa (atoms relaxed under strains of about 1%, x along a and y in the plane of a and b): C₁₁ = 14.2, C₁₂ = 4.5, C₁₃ = 1.5, C₂₂ = 75.9, C₂₃ = 17.6, C₃₃ = 30.0, C₄₄ = 28.5, C₅₅ = 5.8, C₆₆ = 4.7, C₁₅ = −0.8, C₂₅ = 4.7, C₃₅ = −0.5, C₄₆ = 3.0.", "A polycrystal, by Hill's mean: bulk modulus 14.4 GPa, shear modulus 11.0 GPa, Young's modulus 26.4 GPa, Poisson's ratio 0.19. The crystal is so anisotropic that the mean is only a rough guide, since Reuss's and Voigt's bounds put the bulk modulus between 10.2 and 18.6 GPa and the shear modulus between 7.8 and 14.3 GPa."]}, "run_times": {"this_calculation": ["Our DFT code, PBE relaxation in a fixed cell for the elastic constants, 9 runs (10 atoms, 160 k-points): from 16 s to 80 s (both of those: 6 steps) on 16 vCPUs, summing to 4.5 min.", "Our DFT code, PBE single point for the elastic constants (10 atoms, 160 k-points): 11 s on 4 vCPUs (AMD EPYC).", "Together these used 73 vCPU-minutes."]}}